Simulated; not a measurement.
{"material": "amorphous B₃₉N₂₇H₂₃Si₁₁ at 2.801 g/cm³", "family": "covalent amorphous films", "design": {"base": "B", "second": "H", "second_percent": 23, "third": "Si", "third_percent": 11, "fourth": "N", "fourth_percent": 27, "packing": 105}, "nominal_atomic_percent": {"B": 39.0, "H": 23.0, "N": 27.0, "Si": 11.0}, "method": "One cell of this glass, which learned potentials quenched from the melt and DFT then relaxed. One cell's values scatter about the glass's. Springs hindered gas molecules from forming while it was hot, and where there is Si they also hinder any O from bonding to C or H. The density is an input. So fast a quench leaves far more dangling bonds than a real film has, and the composition may really crystallise or unmix. VASP then calculated the cells in r²SCAN+rVV10 at one k-point, without spin. A learned potential proposes how the ions follow a strain or a field, and directions in which it slides are pinned. That can leave one cell's modulus a fifth too high. The moduli are Voigt's averages, an upper bound. Neighbours are counted within 0.4 Å of the sum of their covalent radii but not across four-membered rings, and their means are over the atoms other than hydrogen. The mean bond length averages each kind of bond's median, and leaves out bonds to hydrogen. The formation energy is from the elements' crystals and molecules, with no correction. The electrons' responses are plain r²SCAN's. The spectrum is of independent electrons on a finer mesh, with the empty bands raised by HSE06's shift. The index is at 633 nm, from ε∞ in a finite field, with that spectrum's dispersion.", "check_against_measurements": {"summary": "Against measurements on deposited films, at their measured densities, this method's mean error, and its root-mean-square error in a change, were: Young's modulus 15% high and 31% (9 cases, and 4 with no value); index 31% high and 76% (10 cases, and 7 with no value); dielectric constant κ 4% low and 23% (13 cases, and 1 with no value). Over amorphous materials of all sorts, they were 1% high and 2% for 50 bond lengths, and 1% high and 13% for 53 coordination numbers. The index did no better than predicting no change. No formation energy or thermal conductivity was compared.", "properties": {"Young's modulus": {"bar": "missed, with an error in a change of 31%, against a bar of 22% and 143% for predicting no change", "least_change_taken_as_resolved": "37%"}, "dielectric constant κ": {"bar": "missed, with an error in a change of 23%, against a bar of 15% and 40% for predicting no change", "least_change_taken_as_resolved": "27%"}, "mean bond length": {"bar": "missed, with an error in a change of 2.7% among films, against a bar of 2% and 22% for predicting no change", "least_change_taken_as_resolved": "4%"}, "mean coordination number": {"bar": "missed, with an error in a change of 13% (15% among films), against a bar of 10% and 69% for predicting no change", "least_change_taken_as_resolved": "17%"}}, "failed": {"refractive index": "an error in a change of 76%, against a bar of 3.5% and 18% for predicting no change"}}, "atoms_in_the_cell": {"B": 47, "H": 28, "N": 33, "Si": 13}, "density_g_per_cm3": 2.801, "youngs_modulus_gpa": 338.266, "mean_coordination": 4.28, "mean_bond_length_angstrom": 1.693, "formation_energy_ev_per_atom": -0.31, "pressure_gpa": 15.487, "bulk_modulus_gpa": 218.892, "shear_modulus_gpa": 136.13, "failures": [], "structure_from_the_learned_potential": {"cubic_cell_side_angstrom": 9.316, "positions_angstrom": {"B": [[2.361, 2.95, 3.593], [5.224, 3.361, 0.667], [3.117, 8.757, 1.912], [3.004, 4.49, 3.914], [0.819, 4.004, 8.235], [5.596, 6.124, 4.08], [6.435, 5.939, 2.36], [8.675, 5.037, 7.728], [4.262, 5.962, 0.084], [2.599, 5.394, 0.168], [0.123, 3.304, 2.397], [4.11, 4.626, 2.658], [1.337, 6.102, 1.201], [0.119, 4.313, 4.033], [4.56, 7.749, 2.604], [3.997, 4.564, 1.019], [4.891, 1.131, 7.746], [8.178, 2.164, 0.448], [1.903, 2.016, 8.115], [6.739, 3.283, 8.179], [3.036, 7.896, 3.314], [8.894, 5.797, 3.379], [7.188, 6.512, 4.055], [1.871, 1.715, 1.262], [8.75, 6.952, 8.954], [0.091, 9.313, 8.07], [0.206, 1.709, 4.333], [9.054, 4.514, 0.238], [8.281, 3.148, 6.22], [4.691, 5.757, 6.8], [4.88, 5.929, 1.707], [5.65, 6.644, 5.751], [8.178, 5.301, 4.838], [2.907, 7.1, 9.136], [5.211, 2.592, 4.876], [4.068, 1.973, 9.204], [4.122, 3.303, 3.754], [1.454, 6.245, 7.401], [4.245, 7.256, 4.379], [5.761, 2.414, 6.822], [4.982, 3.01, 8.205], [0.532, 4.85, 5.58], [7.822, 1.079, 6.426], [6.527, 5.905, 8.458], [0.846, 7.252, 5.213], [8.113, 5.966, 1.967], [1.6, 7.207, 2.525]], "H": [[6.976, 1.118, 3.472], [7.029, 0.718, 5.591], [7.105, 6.825, 1.714], [5.354, 4.985, 4.255], [8.132, 0.933, 2.108], [4.81, 1.519, 5.153], [4.72, 0.819, 3.53], [0.824, 1.201, 1.009], [8.862, 1.928, 8.844], [8.302, 8.053, 1.861], [2.734, 9.217, 9.312], [1.897, 3.111, 6.252], [9.117, 7.427, 5.75], [0.886, 2.763, 8.423], [5.275, 3.332, 5.914], [4.238, 8.611, 0.09], [0.433, 1.669, 6.424], [8.791, 8.888, 0.585], [7.109, 2.54, 9.172], [0.961, 8.239, 0.359], [3.207, 2.02, 6.434], [6.618, 4.412, 5.825], [1.09, 8.219, 1.987], [8.682, 5.837, 5.787], [7.715, 8.155, 5.116], [3.993, 6.712, 2.102], [2.158, 1.921, 5.358], [0.702, 9.153, 5.741]], "N": [[8.517, 3.489, 1.21], [2.667, 2.026, 0.025], [1.58, 2.981, 2.191], [9.314, 6.321, 7.762], [3.264, 8.461, 0.452], [1.335, 0.68, 7.736], [2.365, 7.356, 7.807], [4.935, 1.851, 1.134], [5.085, 5.932, 8.182], [0.063, 8.362, 9.225], [2.685, 0.81, 2.203], [8.826, 2.882, 3.656], [7.246, 7.089, 8.808], [7.429, 4.093, 5.283], [0.045, 4.061, 6.829], [7.662, 1.02, 1.215], [1.504, 6.01, 5.88], [7.23, 2.435, 7.026], [1.792, 1.874, 4.437], [6.137, 7.853, 6.385], [2.595, 2.721, 6.886], [5.757, 0.157, 8.623], [5.686, 8.628, 2.161], [1.547, 8.643, 5.497], [7.323, 4.689, 8.262], [0.577, 6.952, 3.705], [0.249, 0.421, 3.549], [8.202, 0.004, 7.375], [9.083, 5.934, 0.798], [2.089, 4.866, 8.155], [3.925, 0.296, 6.779], [8.991, 1.816, 5.757], [7.482, 8.001, 4.126]], "Si": [[3.177, 5.79, 5.304], [2.418, 8.851, 7.005], [8.907, 8.279, 3.149], [6.807, 8.392, 7.818], [2.147, 4.648, 2.15], [3.58, 4.144, 7.412], [4.89, 8.747, 5.598], [4.084, 1.786, 2.635], [6.914, 3.015, 3.915], [6.076, 0.48, 0.949], [1.996, 0.167, 3.835], [6.174, 9.188, 3.76], [6.79, 3.992, 1.84]]}}, "structure_relaxed_by_dft": {"cubic_cell_side_angstrom": 9.316, "positions_angstrom": {"B": [[2.355, 2.974, 3.589], [5.195, 3.369, 0.692], [3.064, 8.779, 1.843], [2.971, 4.491, 3.974], [0.845, 4.005, 8.197], [5.46, 6.157, 4.062], [6.504, 5.946, 2.418], [8.665, 5.057, 7.634], [4.289, 5.926, 0.103], [2.639, 5.383, 0.161], [0.113, 3.293, 2.353], [4.11, 4.597, 2.695], [1.378, 6.164, 1.139], [0.137, 4.312, 4.056], [4.5, 7.862, 2.614], [3.987, 4.545, 1.068], [4.942, 1.113, 7.745], [8.158, 2.16, 0.438], [1.935, 2.015, 8.075], [6.791, 3.238, 8.196], [2.97, 7.928, 3.258], [9.023, 5.76, 3.341], [7.042, 6.516, 4.264], [1.853, 1.757, 1.223], [8.754, 6.948, 8.935], [0.083, 0.009, 8.067], [0.191, 1.716, 4.312], [8.963, 4.514, 0.166], [8.308, 3.143, 6.211], [4.77, 5.601, 6.754], [4.937, 5.875, 1.771], [5.882, 6.451, 5.847], [8.165, 5.331, 4.822], [2.715, 7.085, 9.185], [5.213, 2.612, 4.922], [4.078, 1.992, 9.246], [4.127, 3.323, 3.79], [1.458, 6.241, 7.354], [4.163, 7.372, 4.283], [5.78, 2.352, 6.833], [5.029, 2.956, 8.246], [0.573, 4.864, 5.567], [7.827, 1.076, 6.427], [6.532, 5.875, 8.505], [0.893, 7.243, 5.192], [8.186, 5.955, 1.961], [1.577, 7.269, 2.446]], "H": [[6.984, 1.134, 3.532], [7.024, 0.727, 5.605], [7.094, 6.79, 1.684], [5.308, 5.007, 4.292], [8.143, 0.927, 2.114], [4.827, 1.532, 5.189], [4.545, 0.771, 3.599], [0.805, 1.25, 0.946], [8.865, 1.914, 8.841], [8.239, 8.047, 1.901], [2.684, 9.204, 9.241], [1.971, 3.141, 6.213], [9.163, 7.406, 5.739], [0.884, 2.762, 8.411], [5.267, 3.331, 5.99], [4.188, 8.591, 0.031], [0.446, 1.644, 6.399], [8.751, 8.886, 0.576], [7.054, 2.487, 9.193], [0.933, 8.255, 0.372], [3.262, 2.037, 6.384], [6.637, 4.41, 5.832], [1.003, 8.263, 1.958], [8.724, 5.851, 5.761], [7.726, 8.199, 5.183], [4.195, 6.904, 1.804], [2.083, 1.88, 5.362], [0.709, 9.126, 5.766]], "N": [[8.488, 3.491, 1.184], [2.68, 2.036, 0.002], [1.569, 3.022, 2.154], [9.314, 6.311, 7.731], [3.21, 8.453, 0.401], [1.336, 0.689, 7.715], [2.304, 7.355, 7.808], [4.909, 1.836, 1.189], [5.09, 5.924, 8.237], [0.044, 8.374, 9.223], [2.626, 0.826, 2.156], [8.844, 2.906, 3.626], [7.255, 7.067, 8.823], [7.454, 4.091, 5.283], [0.069, 4.063, 6.812], [7.654, 1.026, 1.231], [1.555, 6.007, 5.857], [7.273, 2.43, 7.031], [1.774, 1.866, 4.417], [6.082, 7.781, 6.432], [2.651, 2.728, 6.851], [5.735, 0.119, 8.673], [5.689, 8.677, 2.237], [1.561, 8.646, 5.481], [7.395, 4.65, 8.335], [0.596, 6.974, 3.698], [0.196, 0.42, 3.525], [8.193, 9.308, 7.365], [9.113, 5.921, 0.768], [2.142, 4.827, 8.143], [3.948, 0.285, 6.79], [8.996, 1.811, 5.737], [7.458, 7.998, 4.211]], "Si": [[3.327, 5.886, 5.282], [2.426, 8.843, 6.997], [8.857, 8.252, 3.189], [6.788, 8.369, 7.834], [2.174, 4.709, 2.184], [3.681, 4.101, 7.426], [4.868, 8.695, 5.596], [4.022, 1.79, 2.686], [6.91, 3.046, 3.936], [6.061, 0.486, 0.991], [1.929, 0.177, 3.801], [6.186, 9.219, 3.841], [6.754, 3.997, 1.843]]}}, "run_times": ["melt and quenches on learned NEPs in LAMMPS, and an anneal on PET-MAD-S 1.6, 6 runs (117 to 121 atoms): 8,454 to 11,033 s each on 4 vCPUs (AMD EPYC).", "r²SCAN+rVV10 relaxation in VASP, 6 runs (117 to 121 atoms): 409 to 800 s each on 16 vCPUs (AMD EPYC).", "r²SCAN response to a field in VASP, 4 runs (117 to 121 atoms): 356 to 516 s each on 16 vCPUs (AMD EPYC, Intel Xeon).", "r²SCAN+rVV10 force constants in VASP, 4 runs (117 to 121 atoms): 574 to 893 s each on 16 vCPUs (AMD EPYC, Intel Xeon).", "r²SCAN+rVV10 elastic constants in VASP, 6 runs (117 to 121 atoms): 641 to 1,327 s each on 16 vCPUs (AMD EPYC, Intel Xeon).", "HSE06 levels in VASP, 4 runs (117 to 121 atoms): 57 to 76 s each on 16 vCPUs (AMD EPYC, Intel Xeon).", "r²SCAN optical spectrum in VASP, 4 runs (117 to 121 atoms): 239 to 304 s each on 16 vCPUs (AMD EPYC)."]}